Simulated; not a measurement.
{"formula": "SrCO3", "space_group": "Pnma", "property": "Bader charges", "method": {"name": "r²SCAN, with Bader's analysis of the density", "program": "our DFT code", "known_error": "In our tests on over 100 crystals, our DFT code's and VASP's mean charges of an element differed by 0.01 e in the median, and by about 0.3 e at most, in perchlorates, where our DFT code's match a calculation with all the electrons."}, "notes": ["A Bader charge is not an oxidation state: in a salt it's usually smaller, and in an alloy it also counts how the atoms share the space.", "Our own script averages the atoms' charges, and gives any maximum of the density on a bond between two like atoms of a non-metal or metalloid to those atoms.", "The remaining notes are on the crystal's structure and ground state.", "The gap in r²SCAN is typically 20 to 30% too narrow, by our tests."], "values": {"mean_charges_e": {"Sr": 1.69, "C": 2.33, "O": -1.34}, "mean_basin_volumes_Å3": {"Sr": 16.6, "C": 2.9, "O": 15.0}}, "structure": {"cell": {"a": 5.992, "b": 5.115, "c": 8.43}, "sites": [["Sr", "4c", 0.2434, 0.25, 0.0837], ["C", "4c", 0.0868, 0.25, 0.7415], ["O", "4c", 0.0962, 0.25, 0.5892], ["O", "8d", 0.0874, 0.0321, 0.8183]], "relaxed_in": "r²SCAN", "starting_structure": "a measured one from the Crystallography Open Database"}, "ground_state": {"method": "r²SCAN", "program": "our DFT code", "energy_above_hull_meV_per_atom": 0, "magnetic_order": "none"}, "run_times": {"this_property": ["Our DFT code, r²SCAN single point with Bader charges (20 atoms, 160 k-points): 16 s on 4 vCPUs (AMD EPYC)."]}}